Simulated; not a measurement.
{"formula": "SnGe3O8", "space_group": "Immm", "property": "point defect", "of": {"defect": "Sb on Ge's site", "site": ["Ge", "4f", 0.2527, 0.5, 0]}, "method": {"name": "HSE06 supercell at one k-point, with the atoms relaxed from where r²SCAN left them after a search in PBEsol, and corrected for its size, with r²SCAN's changes of energy in a larger supercell of 252 atoms", "program": "VASP 6.6.1, with our DFT code for the band gap and the permittivities, and pydefect 0.10.1 for the correction", "known_error": "Twenty donors' levels were 0.13 eV from measured ones on average, but the eight deeper than 0.1 eV were 0.3 off and the worst 1.2; those tests had no larger supercell and no relaxation in the hybrid."}, "notes": ["Only the nearest neighbours are listed, so longer bonds may be left out. An element's sites are numbered in the order in which the structure lists them.", "The remaining notes are on the crystal's structure and ground state.", "The gap of an oxide of Zn, Cd, In or tetravalent Sn in r²SCAN is often half the real one."], "caution": "Some of these results are doubtful; see the notes after them.", "structure": {"cell": {"a": 5.914, "b": 6.322, "c": 6.424}, "sites": [["Sn", "2a", 0, 0, 0], ["Ge", "2b", 0, 0.5, 0.5], ["Ge", "4f", 0.2527, 0.5, 0], ["O", "4i", 0, 0, 0.3144], ["O", "4j", 0.5, 0, 0.3107], ["O", "8n", 0.2667, 0.1998, 0]], "relaxed_in": "r²SCAN", "starting_structure": "an ordered model of a disordered alloy, made by putting other elements into a structure from the Materials Project or the Crystallography Open Database and relaxing it with the learned potential PET-OMat"}, "values": {"host_band_gap_eV": 3.3, "stable_charges": [1, 0], "further_charges_may_be_stable": true, "transition_levels": [{"charges": "+1/0", "above_valence_band_eV": 3.28, "below_conduction_band_eV": 0.02, "kind": "shallow donor"}]}, "ground_state": {"method": "r²SCAN", "program": "our DFT code", "energy_above_hull_meV_per_atom": 42, "magnetic_order": "none"}, "notes_on_the_results": {"notes": ["Charges from +1 to −1 were calculated, in a supercell of 96 atoms whose images lie 10.8 Å apart. There, at one mean-value k-point, away from Γ, VASP relaxed 19 defect structures with PBEsol, and then, with r²SCAN, the best at each charge that the defect held. A relaxation stops, often at its first step in the second functional, once it is predicted to gain under 4 meV more in the first or 8 meV in the second, and that gain is counted. One that runs out of steps may have up to 50 meV left. The size correction (after Kumagai and Oba) uses a static permittivity of 10.8 to 19.6 by axis. Each of two sites of Ge had its own search through the charges. The numbers here are for the site Ge2, on which the defect costs least in r²SCAN, to within 0.05 eV, at a charge of +1.", "VASP then relaxed the perfect cell and two of the defect's structures in HSE06, on the same lattice. The perfect cell's atoms hardly moved. The valence-band top is the perfect cell's highest level, moved by r²SCAN's step from its k-point to the true top. The gap of 3.30 eV is HSE06's by our DFT code on r²SCAN's structure, plus the 0.02 eV by which relaxing widened it at the cell's k-point. These values leave out spin–orbit coupling, which hardly changes the ground state's gap.", "With r²SCAN, VASP also relaxed the states that are stable or nearly so in a larger supercell, of 252 atoms whose images lie 14.1 Å apart, and corrected them likewise. That changed their energies by −0.02 eV at +1. HSE06 wasn't run in that cell, and its energies at those charges are given the same changes.", "As the Fermi level rises through the gap, the defect's charge goes from +1 to 0. (+1/0) is shallow: no deeper state of its electron was found, and a hydrogen-like model with a calculated band mass of 0.25 free-electron masses binds it by roughly 0.017 eV. No negative state was found to be stable in the gap.", "Counting from the valence-band top, the study from r²SCAN's energies, in HSE06's gap of 3.28 eV on r²SCAN's structure, has (+1/0) shallow, about 0.017 eV from the conduction-band bottom by a hydrogen-like model.", "At a charge of +1, it has 6 O at 1.95 to 1.97 Å, where Ge had 6 O at 1.88 to 1.93 Å.", "In HSE06 some of the charge is in a band at a charge of 0, so that state is left out.", "The defect's own relaxation in HSE06 gained 0.01 eV at +1.", "At a charge of −1 the extra electrons spread widely from each of the search's usual starting structures that settled in PBEsol, whose conduction band lies too low. So four distorted starting structures were relaxed again at a k-point where that band lies 0.73 eV higher. None gave a settled structure with those electrons localised in the gap. A DX centre isn't ruled out.", "The levels on the other site are only for information, and are from r²SCAN's energies in the first supercell, counted from HSE06's valence-band top. On Ge1 it costs 0.15 eV more in mid-gap, and has (+1/0) shallow, about 0.017 eV from the conduction-band bottom by a hydrogen-like model.", "These further numbers aren't settled. A state at a charge of 0 isn't counted, since some of the charge is in a band. If it is counted, then by HSE06's own states, at +1 and 0, (+1/0) lies 0.72 eV inside the conduction band. The energy of so spread an electron depends on the cell. At its one k-point, the perfect crystal's lowest empty level lies 1.05 eV above the conduction-band bottom, and the electron gains up to 0.14 eV by exchange with itself.", "A shallow level's depth isn't the hybrid's own, since the model takes its mass and permittivity from the study in r²SCAN. HSE06 often makes so wide a gap too narrow, by a few tenths of an eV or, in the widest, by over 2 eV, so levels may lie further from one edge or both than is given, and one just inside the true gap may be missed."]}, "run_times": {"this_property": ["Our DFT code, r²SCAN single point (12 atoms, 72 k-points): 5 s on 4 vCPUs (Intel Xeon 6975P-C).", "Our DFT code, HSE06 single point (12 atoms, 108 k-points): 17 s on 16 vCPUs (AMD EPYC).", "Our DFT code, r²SCAN single point with band energies (12 atoms, 192 k-points, bands at 4 k-points): 6 s on 4 vCPUs (AMD EPYC 9R45).", "Our DFT code, r²SCAN DFPT Γ-point phonons, permittivity and Born charges with their ground state (12 atoms, 5×5×5 k-mesh, further k-points of its own for the field's response): 95 s on 4 vCPUs (Intel Xeon 6975P-C).", "pydefect, finite-size charge corrections, 30 runs: 2 to 4 s each on 4 vCPUs, summing to 76 s.", "Its runs, timed or not, include those on the perfect crystal, and the semilocal search for the defect's structures."]}}